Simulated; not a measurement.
{"formula": "CsHgIrF6", "space_group": "P312", "property": "orbital make-up of the electronic states", "method": {"name": "r²SCAN, with Löwdin's projections of the states", "program": "our DFT code", "known_error": "In our tests on 61 crystals, our DFT code and VASP agreed within 0.05 eV on a centre and 1 point on a share nine times in ten, but another choice of orbitals often changes a share by 10 to 60% of itself, and typically moves a centre by 0.1 eV, or by 0.3 for an early metal's d and 0.7 for a metal's p."}, "notes": ["Our DFT code projects the states on free atoms' orbitals, made orthogonal by Löwdin's method, and our own script averages over energy, so counts and shares are approximate.", "A shell's centre is the mean energy of the middle 80% of its filled states, over all its element's atoms, and its marks are the means around their 10% and 90% points. Its count includes its share of the bonds, so a formally empty shell has one too.", "What a shell has below the lowest energy that is counted, as in the 2s bands of N, O and F, is left out, so its count can be short.", "Energies are from the valence-band top, and states are counted down to −12 eV, or −17 for Cs 5p and Hg 5d. A shell may have gaps between its marks, so its centre is a mean and needn't be a level. Weight in a distant band can pull a mark far out, and the centre too.", "The shares of the highest filled and the lowest empty state are means over any states that are degenerate with them. Those within 0.3 eV can differ, since a flatter band nearby can outweigh that state.", "The empty d shell of Cs isn't projected on, so the other atoms' shares take in part of that weight.", "These states are calculated without spin–orbit coupling, which would split Cs 5p, Hg 5d and Ir 5d.", "The remaining notes are on the crystal's structure and ground state.", "In our tests on compounds of Rh, Ir, Pd, Pt or Au with oxygen or a halogen, the gap in r²SCAN was typically 30 to 50% narrower than HSE06's, which may itself be too wide.", "With spin–orbit coupling a gap in r²SCAN is usually too narrow, so it needn't be nearer the real one than the gap without."], "caution": "Some of these results are doubtful; see the notes after them.", "structure": {"cell": {"a": 5.979, "c": 6.121}, "sites": [["Cs", "1a", 0, 0, 0], ["Hg", "1d", "1/3", "2/3", 0.5], ["Ir", "1f", "2/3", "1/3", 0.5], ["F", "6l", 0.3884, 0.0452, 0.6718]], "relaxed_in": "r²SCAN", "starting_structure": "a calculated one from the Alexandria database"}, "values": {"filled_shells": {"Cs 5p": {"electrons_per_atom": 6.0, "centre_eV": -7.31, "lower_mark_eV": -7.7, "upper_mark_eV": -5.9}, "Hg 5d": {"electrons_per_atom": 9.9, "centre_eV": -5.96, "lower_mark_eV": -7.2, "upper_mark_eV": -3.6}, "Ir 5d": {"electrons_per_atom": 6.8, "centre_eV": -1.91, "lower_mark_eV": -6.9, "upper_mark_eV": 0.0}, "F 2p": {"electrons_per_atom": 5.6, "centre_eV": -5.0, "lower_mark_eV": -7.0, "upper_mark_eV": -3.2}}, "shares_within_0.3_eV_of_the_valence_band_top_percent": {"Ir 5d": 75, "F 2p": 23, "the rest": 2}, "shares_within_0.3_eV_of_the_conduction_band_bottom_percent": {"F 2p": 22, "Ir 5d": 11, "the rest": 67}, "shares_of_the_highest_filled_state_percent": {"Ir 5d": 76, "F 2p": 23, "the rest": 1}, "shares_of_the_lowest_empty_state_percent": {"F 2p": 20, "Ir 5d": 13, "the rest": 67}}, "ground_state": {"method": "r²SCAN", "program": "our DFT code", "energy_above_hull_meV_per_atom": 55, "magnetic_order": "none"}, "notes_on_the_results": {"notes": ["The highest energy at which Cs 5p holds most of the states is −7.34 eV, with no empty range between that and the next filled states.", "The rest of the states lies in shells that aren't named, such as most elements' outer s, or in no orbital, as between the atoms. At the conduction-band bottom it is so large that the named shells are a poor description. Most metals' empty p shells aren't projected on, so their neighbours' counts and shares take in part of that weight."]}, "run_times": {"this_property": ["Our DFT code, r²SCAN single point with density of states (9 atoms, 100 k-points, 1,089-point k-mesh for the density of states): 8 s on 16 vCPUs (AMD EPYC)."]}}